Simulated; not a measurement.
{"formula": "Ag2GaSnS4", "space_group": "I-4", "property": "Bader charges", "method": {"name": "r²SCAN, with Bader's analysis of the density", "program": "our DFT code", "known_error": "In our tests on over 100 crystals, our DFT code's and VASP's mean charges of an element differed by 0.01 e in the median, and by about 0.3 e at most, in perchlorates, where our DFT code's match a calculation with all the electrons."}, "notes": ["A Bader charge is not an oxidation state: in a salt it's usually smaller, and in an alloy it also counts how the atoms share the space.", "Our own script averages the atoms' charges, and gives any maximum of the density on a bond between two like atoms of a non-metal or metalloid to those atoms.", "Electrons between the atoms, as in an electride, count as an atom's unless the density has a maximum there.", "The values leave out spin–orbit coupling."], "caution": "The crystal's structure or ground state is in some doubt; see the notes after the results.", "values": {"mean_charges_e": {"Ag": 0.43, "Ga": 1.31, "Sn": 1.26, "S": -0.86}, "mean_basin_volumes_Å3": {"Ag": 22.7, "Ga": 12.9, "Sn": 23.5, "S": 27.5}}, "structure": {"cell": {"a": 5.821, "c": 11.315}, "sites": [["Ag", "2a", 0, 0, 0], ["Ag", "2c", 0, 0.5, 0.25], ["Ga", "2b", 0, 0, 0.5], ["Sn", "2d", 0, 0.5, 0.75], ["S", "8g", 0.2254, 0.234, 0.3854]], "relaxed_in": "r²SCAN", "starting_structure": "a calculated one from the Alexandria database"}, "ground_state": {"method": "r²SCAN", "program": "our DFT code", "energy_above_hull_meV_per_atom": 95, "magnetic_order": "ferromagnetic", "kind_of_order_is_decided_in_this_method": false}, "notes_on_the_results": {"notes": ["The remaining notes are on the crystal's structure and ground state.", "The magnetic order is undecided, since no order with opposed spins was tried. DFT often gives a metal weak moments that the real one lacks, so this one's may not be real."]}, "run_times": {"this_property": ["Our DFT code, r²SCAN single point with Bader charges (8 atoms, 432 k-points, spin-polarised): 31 s on 16 vCPUs (AMD EPYC)."]}}